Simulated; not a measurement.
{"formula": "MgTaV2O6", "space_group": "P1", "property": "a calculation that gave no result", "of": {"calculation": "a slab", "settings": {"faces": 3, "most_electrons": 3000, "hybrid_electrons": 1200, "states": true, "thickness": 12, "hybrid": true}, "face": "(0 0 1)"}, "method": {"name": "a slab, for the crystal as relaxed in r²SCAN+U (U = 1 eV on V)", "program": "dft"}, "notes": ["The remaining notes are on the crystal's structure and ground state.", "In our tests on oxides, the gap in r²SCAN with a U missed measured ones by 0.5 eV on average, and was about as often too wide as too narrow.", "r²SCAN+U can choose the wrong magnetic order, or give one to a crystal that really has none.", "With a U, an order of the d orbitals can distort a crystal far more than it really does."], "caution": "Some of these results are doubtful; see the notes after them.", "structure": {"cell": {"a": 5.128, "b": 5.149, "c": 5.522, "alpha": 62.7, "beta": 89.69, "gamma": 60.25}, "sites": [["Mg", "1a", 0, 0, 0], ["Ta", "1a", 0.502, 0.9885, 0.5125], ["V", "1a", 0.2045, 0.5867, 0.6146], ["V", "1a", 0.7043, 0.5929, 0.1075], ["O", "1a", 0.121, 0.0919, 0.3179], ["O", "1a", 0.3077, 0.0791, 0.8108], ["O", "1a", 0.4287, 0.455, 0.3192], ["O", "1a", 0.6128, 0.4913, 0.8163], ["O", "1a", 0.7902, 0.785, 0.3194], ["O", "1a", 0.897, 0.7876, 0.8185]], "relaxed_in": "r²SCAN+U (U = 1 eV on V)", "starting_structure": "a calculated one from the Alexandria database"}, "ground_state": {"method": "r²SCAN+U", "program": "dft", "energy_above_hull_meV_per_atom": 32, "magnetic_order": "antiferromagnetic"}, "notes_on_the_results": {"notes": ["Those differ slightly, which adds to the error of any difference between the runs, and can by itself fail a check.", "The slab of (0 0 1) gave no values. A run needed more time or memory than it was given.", "The remaining notes are on the crystal's structure and ground state.", "The crystal's relaxation began in space group R3 with 10 atoms in the primitive cell, and didn't keep that symmetry.", "Against the structure on which the magnetic orders were first compared, the lowest one's relaxation strains the crystal by up to 1.1%."]}, "run_times": {"this_calculation": ["The learned potential PET-OMat, first guess at the structure, which DFT may not use (20 atoms): 10 s on 4 vCPUs (Intel Xeon).", "The learned potential PET-OMat, screening and relaxations of candidate slabs, 4 runs: from 75 s (at most 96 atoms, 1 face) to 4.7 min (at most 96 atoms, 13 faces) on 16 vCPUs, summing to 12 min.", "r²SCAN+U single point, with its SCF unconverged, 2 runs (24 k-points, spin-polarised, cell with vacuum): 81 min (100 atoms) and 3.2 h (120 atoms) on 32 vCPUs (Intel Xeon).", "r²SCAN+U single point, with its SCF unconverged (60 atoms, 36 k-points, spin-polarised, cell with vacuum): 53 min on 16 vCPUs (AMD EPYC).", "r²SCAN+U single point, out of memory, 3 runs (spin-polarised, cell with vacuum): from 12 s (100 atoms, 24 k-points) to 21 s (120 atoms, 24 k-points) on 32 vCPUs (Intel Xeon), summing to 51 s.", "r²SCAN+U single point, 2 runs (24 k-points, spin-polarised, cell with vacuum): 39 min (100 atoms) and 2.2 h (120 atoms) on 32 vCPUs (Intel Xeon).", "r²SCAN+U single point, 11 runs (spin-polarised): from 22 s (20 atoms, 192 k-points) to 50 min (100 atoms, 60 k-points, cell with vacuum) on 16 vCPUs, summing to 99 min.", "r²SCAN+U single point, 2 runs (120 atoms, 60 k-points, spin-polarised, cell with vacuum): 7.4 to 60 min each on 32 vCPUs (AMD EPYC).", "r²SCAN+U single point, unfinished (60 atoms, 36 k-points, spin-polarised, cell with vacuum): 5.0 h on 32 vCPUs (Intel Xeon).", "r²SCAN+U relaxation in a fixed cell, 9 runs (spin-polarised): from 49 s (20 atoms, 162 k-points, 6 steps) to 30 min (100 atoms, 28 k-points, cell with vacuum, 17 steps) on 16 vCPUs, summing to 1.9 h.", "r²SCAN+U relaxation in a fixed cell (120 atoms, 28 k-points, spin-polarised, cell with vacuum, 13 steps): 52 min on 32 vCPUs (Intel Xeon).", "r²SCAN+U single point with band energies, 2 runs (spin-polarised): 19 s (20 atoms, 108 k-points, bands at 1 k-point) and 12 min (100 atoms, 60 k-points, bands at 22 k-points, cell with vacuum) on 16 vCPUs (AMD EPYC).", "r²SCAN+U single point with band energies (20 atoms, 32 k-points, bands at 1 k-point, spin-polarised): 24 s on 4 vCPUs (Intel Xeon).", "HSE06 single point with band energies (20 atoms, 32 k-points, bands at 2 k-points, spin-polarised): 60 s on 16 vCPUs (AMD EPYC).", "HSE06 single point, unfinished (60 atoms, 8 k-points, spin-polarised, cell with vacuum): 20 h on 16 vCPUs (AMD EPYC).", "Together these used 858 vCPU-hours."]}}